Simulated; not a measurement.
{"formula": "Tl3MnIn3Cl8", "space_group": "R-3m", "property": "magnetic ground state among collinear orders", "method": {"name": "r²SCAN+U+rVV10 (U = 1.7 eV on Mn)", "program": "dft", "known_error": "On oxides and halides with a U in our tests, it told rightly whether a magnet has a net moment or is an antiferromagnet in 158 of 184, missed measured ordered moments by 0.3 μB on average, and gave an order to 10 of 11 that really have none. Its competing phases and elements may have used any of our builds. Put on one zero, their energies agreed within 0.13 meV per atom in nine of ten, but about one magnetic run in fifty ended in another state."}, "notes": ["The moments are spins alone, and a site's is that within a sphere whose radius is about 0.4 of its atom's shortest bond.", "The values with spin–orbit coupling rest on a further run, with no atom moved and the spins started along c. All the others leave it out.", "In our tests on five chlorides and bromides, the gap in r²SCAN with a U was up to 1.5 eV too narrow.", "With spin–orbit coupling a gap in r²SCAN+U+rVV10 is usually too narrow, so it needn't be nearer the real one than the gap without."], "caution": "Some of these results are doubtful; see the notes after them.", "structure": {"cell": {"a": 8.847, "c": 21.699}, "sites": [["Tl", "9d", 0.5, 0, 0.5], ["Mn", "3a", 0, 0, 0], ["In", "9e", 0.5, 0, 0], ["Cl", "6c", 0, 0, 0.251], ["Cl", "18h", 0.1376, 0.8624, 0.0681]], "relaxed_in": "r²SCAN+U+rVV10 (U = 1.7 eV on Mn)", "starting_structure": "a calculated one from the Alexandria database"}, "values": {"magnetic_order": "ferromagnetic", "kind_of_order_is_decided_in_this_method": false, "net_moment_μB_per_formula_unit": 5.0, "magnetisation_T": 0.12, "site_moments_μB": {"Mn": 4.52}, "with_spin_orbit": {"sizes_of_spin_moments_μB": {"Mn": 4.52}, "net_spin_moment_μB_per_formula_unit": 5.0}, "without_it_on_the_same_k_points": {"sizes_of_spin_moments_μB": {"Mn": 4.52}, "net_spin_moment_μB_per_formula_unit": 5.0}, "list_of_orders": [{"order": "spins opposed in 2/3 of the Mn–Mn pairs at 8.85 Å", "energy_meV_per_magnetic_atom": -0.3}, {"order": "spins opposed in half of the Mn–Mn pairs at 8.85 Å", "energy_meV_per_magnetic_atom": -0.3}, {"order": "parallel spins", "energy_meV_per_magnetic_atom": 0}]}, "ground_state": {"method": "r²SCAN+U+rVV10", "program": "dft", "energy_above_hull_meV_per_atom": 88}, "notes_on_the_results": {"notes": ["By their coarse meshes of k-points, the list's energies can be several meV off.", "The magnetic order is undecided, since the lowest states are too close to rank with confidence. One of them has opposed spins and no net moment, and the values are for another. The spins lie 8.8 Å or more apart and hardly couple, so they would be paramagnetic at all but the lowest temperatures.", "No state is clearly lower than this one, of those found from four collinear starts. The list's distances and energies, per Mn, are from rougher runs with fewer k-points, on the structure relaxed from parallel spins. With the full k-points, and relaxed only where that promised a gain, the best other state lies 0.3 meV per Mn lower. That is so slight that parallel spins are shown by convention. The gap depends on the order: in r²SCAN+U+rVV10 and on the same k-points, another state, with opposed spins and no net moment, has a gap that is 0.06 eV wider."]}}